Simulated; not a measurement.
{"formula": "K2PdAs2", "space_group": "Cmcm", "property": "surface energy and band edges", "of": {"face": "(1 1 0)", "termination": "K, with As at 0.69 Å beneath it as cut"}, "method": {"name": "r²SCAN+rVV10 on a slab, with HSE06 for the band edges that are marked so", "program": "dft", "known_error": "In our tests on ten faces, ionisation energies were on average 0.4 eV off in HSE06 and 0.8 in r²SCAN, and up to 1.1 and 1.7 too low (MgO), and seven faces' affinities 0.3 and 0.4 eV off on average, and up to 0.9 and 1.2; the surface energy is untested."}, "notes": ["The slab is bare and stoichiometric. A learned potential (PET-OMat) chose its cut and starting positions, from which r²SCAN+rVV10 relaxed it, with its middle held. A reconstruction may have been missed."], "caution": "The crystal's structure or ground state is in some doubt; see the notes after the results.", "structure": {"cell": {"a": 6.437, "b": 14.308, "c": 5.954}, "sites": [["K", "4c", 0, 0.2046, 0.25], ["K", "4c", 0, 0.5821, 0.25], ["Pd", "4a", 0, 0, 0], ["As", "8g", 0.1871, 0.8869, 0.25]], "relaxed_in": "r²SCAN+rVV10", "starting_structure": "a calculated one from the Materials Project", "slab": {"atoms": 40, "thickness_A": 23.5, "surface_cell": {"a": 5.95, "b": 7.84, "gamma": 90.0}}}, "values": {"surface_energy_J_per_m2": 0.36, "ionisation_energy_eV": 2.06, "electron_affinity_eV": 1.22, "ionisation_energy_hse06_eV": 2.53, "electron_affinity_hse06_eV": 1.0, "gap_at_face_eV": 0.84, "tensile_surface_stress_averaged_over_directions_N_per_m": 0.2, "outer_atoms_move_out_from_slab_middle_A": {"K": -0.21}}, "ground_state": {"method": "r²SCAN+rVV10", "program": "dft", "energy_above_hull_meV_per_atom": 0, "magnetic_order": "none"}, "notes_on_the_results": {"notes": ["The cut breaks 17.1 K–As (3.30 to 3.62 Å) bonds per nm², besides 4.3 K–K (3.66 Å) contacts, for the two new faces together.", "The remaining notes are on the crystal's structure and ground state.", "At its size, the gap in r²SCAN+rVV10 is typically 20 to 40% too narrow, by our tests, and can be under half the real one."]}, "run_times": {"this_property": ["The learned potential PET-OMat, first guess at the structure, which DFT may not use (10 atoms): 15 s on 4 vCPUs (AMD EPYC).", "The learned potential PET-OMat, screening and relaxations of candidate slabs, 4 runs (at most 128 atoms): from 54 s (1 face) to 4.5 min (13 faces) on 16 vCPUs (AMD EPYC), summing to 8.9 min.", "r²SCAN+rVV10 relaxation in a fixed cell, 3 runs (cell with vacuum): from 54 s (20 atoms, 16 k-points, 4 steps) to 3.3 min (40 atoms, 8 k-points, 6 steps) on 4 vCPUs (Intel Xeon), summing to 6.7 min.", "r²SCAN+rVV10 relaxation in a fixed cell, 3 runs (cell with vacuum): from 24 s (30 atoms, 16 k-points, 2 steps) to 2.2 min (60 atoms, 21 k-points, 7 steps) on 16 vCPUs (Intel Xeon), summing to 3.5 min.", "r²SCAN+rVV10 relaxation in a fixed cell (40 atoms, 21 k-points, cell with vacuum, 2 steps): 4 s on one H100 GPU.", "r²SCAN+rVV10 single point, 9 runs: from 8 s (10 atoms, 135 k-points) to 2.9 min (10 atoms, 850 k-points) on 4 vCPUs, summing to 8.6 min.", "r²SCAN+rVV10 single point, 7 runs (cell with vacuum): from 16 s (30 atoms, 9 k-points) to 3.2 min (50 atoms, 50 k-points) on 16 vCPUs, summing to 7.9 min.", "r²SCAN+rVV10 single point with band energies, 3 runs (cell with vacuum): from 63 s (30 atoms, 25 k-points, bands at 22 k-points) to 1.7 min (60 atoms, 40 k-points, bands at 18 k-points) on 16 vCPUs, summing to 4.5 min.", "r²SCAN+rVV10 single point with band energies, 2 runs (10 atoms, bands at 1 k-point): 6 s (75 k-points) and 7 s (90 k-points) on 4 vCPUs (AMD EPYC).", "HSE06 single point with band energies (10 atoms, 75 k-points, bands at 5 k-points): 24 s on 16 vCPUs (Intel Xeon).", "HSE06 single point, 3 runs (cell with vacuum): from 36 s (20 atoms, 9 k-points) to 6.2 min (40 atoms, 8 k-points) on 16 vCPUs (Intel Xeon), summing to 8.6 min.", "Together these used 10 vCPU-hours and 4 s of an H100.", "These runs were for 4 cuts of its faces together."]}}